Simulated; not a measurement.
{"formula": "LaAlO3", "space_group": "R-3c", "property": "point defect", "of": {"defect": "O vacancy"}, "method": {"name": "DD-RSH-CAM supercell at one k-point, with the atoms relaxed from where r²SCAN left them after a search in PBEsol, and corrected for its size, with r²SCAN's changes of energy in a larger supercell of 200 atoms", "program": "VASP 6.6.1, with our DFT code for the band gap and the permittivities, and pydefect 0.10.1 for the correction", "known_error": "Seven anion vacancies' levels were 0.2 eV from measured ones on average; those tests had no larger supercell and no relaxation in the hybrid."}, "notes": ["Charges from +2 to 0 were calculated, in a supercell of 80 atoms whose images lie 10.7 Å apart. There, at one mean-value k-point, away from Γ, VASP relaxed six defect structures with PBEsol, and then, with r²SCAN, the best at each charge that the defect held. A relaxation stops, often at its first step in the second functional, once it is predicted to gain under 4 meV more in the first or 8 meV in the second, and that gain is counted. One that runs out of steps may have up to 50 meV left. The size correction (after Kumagai and Oba) uses a static permittivity of 26 to 29 by axis.", "In our tests on nine oxides of Zn, Cd or main-group metals, DD-RSH-CAM's gap was always wider than the measured one, by 0.7 eV on average. So this gap may be too wide, and levels may lie nearer one edge or both than is given.", "The remaining notes are on the crystal's structure and ground state.", "The gap in r²SCAN is typically 20 to 30% too narrow, by our tests."], "caution": "Some of these results are doubtful; see the notes after them.", "values": {"host_band_gap_eV": 6.46, "stable_charges": [2, 1, 0], "further_charges_may_be_stable": true, "transition_levels": [{"charges": "+2/+1", "above_valence_band_eV": 4.28, "below_conduction_band_eV": 2.18}, {"charges": "+1/0", "above_valence_band_eV": 4.7, "below_conduction_band_eV": 1.76}], "capture_of_a_carrier": {"charge_before": 1, "captures": "hole", "zero_phonon_line_eV": 4.28, "relaxation_energy_eV": 1.21, "mean_phonon_energy_meV": 64, "huang_rhys_factor": 18.9, "classical_barrier_to_nonradiative_capture_eV": 1.94, "emission_peak_if_radiative_eV": 3.07, "emission_width_at_300_K_eV": 0.71}}, "structure": {"cell": {"a": 5.368, "c": 13.11}, "sites": [["La", "6a", 0, 0, 0.25], ["Al", "6b", 0, 0, 0], ["O", "18e", 0.4704, 0, 0.25]], "relaxed_in": "r²SCAN", "starting_structure": "a measured one from the Crystallography Open Database"}, "ground_state": {"method": "r²SCAN", "program": "our DFT code", "energy_above_hull_meV_per_atom": 0, "magnetic_order": "none"}, "notes_on_the_results": {"notes": ["VASP then relaxed the perfect cell and three of the defect's structures in DD-RSH-CAM, on the same lattice. The perfect cell's atoms moved by up to 0.03 Å, which gained 0.04 eV, and the defect's structures were given the same moves beforehand. The valence-band top is the perfect cell's highest level, moved by r²SCAN's step from its k-point to the true top. The gap of 6.46 eV is DD-RSH-CAM's by our DFT code on r²SCAN's structure, plus the 0.12 eV by which relaxing widened it at the cell's k-point. DD-RSH-CAM's share of exact exchange falls from 100% at short range to 23% at long range, which is the inverse of the crystal's electronic permittivity, and is half way between at 0.3 Å.", "With r²SCAN, VASP also relaxed the states that are stable or nearly so in a larger supercell, of 200 atoms whose images lie 14.2 Å apart, and corrected them likewise. That changed their energies by −0.23 eV at +2, −0.05 eV at +1 and +0.02 eV at 0. DD-RSH-CAM wasn't run in that cell, and its energies at those charges are given the same changes. A still larger cell might move a level by up to as much again, either way.", "As the Fermi level rises through the gap, the defect's charge goes from +2 to +1, then 0. (+2/+1) lies 4.28 eV above the valence-band top and 2.18 eV below the conduction-band bottom. (+1/0) lies 4.70 eV above the valence-band top and 1.76 eV below the conduction-band bottom. No negative state was found to be stable in the gap.", "Counting from the valence-band top, the study from r²SCAN's energies, in HSE06's gap of 5.3 eV, has (+2/+1) at 3.50 eV; (+1/0) at 3.95 eV. That puts (+2/+1) 1.81 eV and (+1/0) 1.36 eV below HSE06's conduction-band bottom.", "At a charge of +2, its 2 nearest Al (at first 1.91 Å away) move about 0.2 Å outwards. At a charge of +1, with one unpaired electron and 36% of the atoms' spin on three La, its 2 nearest Al (at first 1.91 Å away) move about 0.15 Å outwards. At a charge of 0, its 2 nearest Al (at first 1.91 Å away) move by under 0.05 Å on average.", "The defect's own relaxation in DD-RSH-CAM gained 0.03 eV at +2, 0.01 eV at +1 and 0.02 eV at 0.", "At a charge of +1 the defect can capture a hole from the valence-band top, which frees 4.28 eV. The atoms then move, by 2.3 amu^½ Å in mass-weighted distance, and give 1.21 eV to phonons, so the emission peaks at 3.07 eV. Of that relaxation, 0.40 eV is the correction for the cell's size, mostly for the ions' polarisation beyond it. The motion and its forces are only those within the cell. By the forces that set off that motion, the phonons' mean energy is 64 meV, and so the Huang–Rhys factor is 19. That makes the band 0.66 eV wide at half its height in the cold, and 0.71 eV at 300 K. The two states' parabolas cross 1.9 eV up, which is the classical barrier to capture without light. Any error in DD-RSH-CAM's gap passes into these energies. Stiff modes rule the phonons' mean energy, so the Huang–Rhys factor is a lower bound. This hybrid's light wasn't checked against measurement.", "Much of the conduction-band bottom lies on La, whose 4f levels r²SCAN misplaces, so the defect's levels are less sure than usual. No run was made at a negative charge, since the search stops where PBEsol shows no level of the defect's own for more electrons, so such a state isn't ruled out."]}, "run_times": {"this_property": ["Our DFT code, r²SCAN DFPT permittivity and Born charges with their ground state (10 atoms, 108 k-points, further k-points of its own for the field's response): 36 s on 4 vCPUs (Intel Xeon).", "Our DFT code, RPA@r²SCAN dielectric matrix at one q-point with its ground state (10 atoms, 4 k-points, 979 empty bands, 150 eV screening cutoff): 6 s on 16 vCPUs (Intel Xeon).", "Our DFT code, DD-RSH-CAM single point (10 atoms, 4×4×4 k-mesh): 28 s on 16 vCPUs (AMD EPYC).", "Our DFT code, DD-RSH-CAM's screened stand-in single point with band energies (10 atoms, 4×4×4 k-mesh, bands at 1 k-point): 19 s on 16 vCPUs (AMD EPYC).", "Our DFT code, r²SCAN single point (10 atoms, 108 k-points): 4 s on 4 vCPUs (AMD EPYC).", "Our DFT code, HSE06 single point with band energies (10 atoms, 4×4×4 k-mesh, bands at 1 k-point): 13 s on 16 vCPUs (AMD EPYC).", "Our DFT code, r²SCAN single point with band energies (10 atoms, 6×6×6 k-mesh, bands at 4 k-points): 5 s on 4 vCPUs (AMD EPYC).", "Our DFT code, r²SCAN DFPT Γ-point phonons, permittivity and Born charges with their ground state (10 atoms, 108 k-points, further k-points of its own for the field's response): 20 s on 16 vCPUs (Intel Xeon).", "pydefect, finite-size charge corrections, 11 runs: 2 to 3 s each on 4 vCPUs, summing to 27 s.", "Its runs, timed or not, include those on the perfect crystal, and the semilocal search for the defect's structures."]}}